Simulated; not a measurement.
{"formula": "TaNb4C5", "space_group": "Immm", "property": "surface energy and work function", "of": {"face": "(0 0 1)", "termination": "half a plane of TaC, with NbC at 1.58 Å beneath it as cut"}, "method": {"name": "r²SCAN on a slab", "program": "dft", "known_error": "In our r²SCAN tests, work functions were 0.2 eV too low on average and up to 0.7 (37 faces of 16 crystals), and five elements' mean surface energies within 21% of measurement; compounds' are untested."}, "notes": ["The surface stress is rough: in our test on one face of a metal, it went from 0.8 to 1.9 N/m with the mesh and the thickness.", "The cut leaves half of one plane on each side, and a face that ends in a whole plane can have very different values.", "The slab is bare and stoichiometric. A learned potential (PET-OMat) chose its cut and starting positions, from which r²SCAN relaxed it. A reconstruction may have been missed, and no other thickness was tried.", "The values leave out spin–orbit coupling."], "structure": {"cell": {"a": 3.164, "b": 4.479, "c": 15.839}, "sites": [["Ta", "2a", 0, 0, 0], ["Nb", "4i", 0, 0, 0.1999], ["Nb", "4i", 0, 0, 0.3994], ["C", "2d", 0.5, 0, 0.5], ["C", "4j", 0.5, 0, 0.0987], ["C", "4j", 0.5, 0, 0.2998]], "relaxed_in": "r²SCAN", "starting_structure": "a calculated one from the Alexandria database", "slab": {"atoms": 40, "thickness_A": 15.8, "surface_cell": {"a": 4.48, "b": 6.33, "gamma": 90.0}}}, "values": {"surface_energy_J_per_m2": 2.47, "work_function_eV": 3.76, "tensile_surface_stress_averaged_over_directions_N_per_m": 2.2, "outer_atoms_move_out_from_slab_middle_A": {"Ta": -0.27, "C": -0.04}}, "ground_state": {"method": "r²SCAN", "program": "dft", "energy_above_hull_meV_per_atom": 12, "magnetic_order": "none"}, "notes_on_the_results": {"notes": ["The cut breaks 35.3 Ta–Nb (3.17 Å), 14.1 Nb–C (2.24 Å), 14.1 Ta–C (2.22 Å), 7.1 Nb–Nb (3.19 Å) and 7.1 Ta–Ta (3.16 Å) bonds per nm², for the two new faces together."]}, "run_times": {"this_property": ["The learned potential PET-OMat, first guess at the structure, which DFT may not use (10 atoms): 8 s on 4 vCPUs (Intel Xeon).", "The learned potential PET-OMat, screening and relaxations of candidate slabs, 3 runs (at most 112 atoms): from 50 s (1 face) to 2.2 min (14 faces) on 16 vCPUs (AMD EPYC), summing to 4.1 min.", "r²SCAN relaxation in a fixed cell, 5 runs (cell with vacuum): from 41 s (40 atoms, 54 k-points, 6 steps) to 2.0 min (60 atoms, 30 k-points, 7 steps) on 16 vCPUs (AMD EPYC), summing to 6.0 min.", "r²SCAN single point, 8 runs: from 30 s (10 atoms, 2,016 k-points) to 1.9 min (60 atoms, 63 k-points, cell with vacuum) on 16 vCPUs (AMD EPYC), summing to 7.9 min.", "r²SCAN single point (10 atoms, 1,885 k-points): 3.1 min on 4 vCPUs (AMD EPYC 7R13).", "Together these used 5.0 vCPU-hours.", "These runs were for 5 cuts of its faces together."]}}